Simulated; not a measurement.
{"formula": "Na5NiO2S", "space_group": "P4/mmm", "property": "electric field gradients and quadrupole couplings", "method": {"name": "r²SCAN", "program": "our DFT code", "known_error": "In our tests on 74 crystals, none a known magnet or with a U, 83 quadrupole couplings lay typically 10% from the measured ones, but small ones can be far off, and in four salts with nearly degenerate d orbitals Fe's Mössbauer splittings were mostly 1.6 to 3 times too large."}, "notes": ["The gradients are for atoms at rest. Vzz is the tensor's principal value of largest size. A coupling is the size of eQVzz/h, for the isotope's tabulated quadrupole moment Q (Stone, IAEA, INDC(NDS)-0833, 2021). A site's number counts its element's sites in the structure's order.", "The gradient at Ni is less sure than the known error says. In our repeats of gradients over 0.3 × 10²¹ V/m² that passed our other checks, our DFT code's and VASP's sizes differed by over a quarter at 17 of 48 sites of Ni and 12 of 44 of Ir, against 4% of all others.", "The remaining notes are on the crystal's structure and ground state.", "r²SCAN can choose the wrong magnetic order, or give one to a crystal that really has none."], "caution": "Some of these results are doubtful; see the notes after them.", "structure": {"cell": {"a": 4.539, "c": 8.017}, "sites": [["Na", "1a", 0, 0, 0], ["Na", "4i", 0, 0.5, 0.2447], ["Ni", "1b", 0, 0, 0.5], ["O", "2g", 0, 0, 0.2808], ["S", "1c", 0.5, 0.5, 0]], "relaxed_in": "r²SCAN", "starting_structure": "a measured one from the Crystallography Open Database"}, "values": {"sites": {"Na1": {"Vzz_1e21_V_per_m2": -2.78, "asymmetry": 0.08, "Vzz_axis": "along c (towards a neighbouring O)", "isotope": "23Na", "quadrupole_coupling_size_MHz": 6.99, "highest_NQR_line_MHz": 3.5}, "Na2": {"Vzz_1e21_V_per_m2": -2.86, "asymmetry": 0.11, "Vzz_axis": "at right angles to c (towards a neighbouring O)", "isotope": "23Na", "quadrupole_coupling_size_MHz": 7.2, "highest_NQR_line_MHz": 3.61}, "Ni": {"Vzz_1e21_V_per_m2": -17.7, "asymmetry": 0.87, "isotope": "61Ni", "quadrupole_coupling_size_MHz": 69.2, "highest_NQR_line_MHz": 38.8}, "O": {"Vzz_1e21_V_per_m2": -4.13, "asymmetry": 0.2, "isotope": "17O", "quadrupole_coupling_size_MHz": 2.56, "highest_NQR_line_MHz": 0.762}, "S": {"Vzz_1e21_V_per_m2": -0.38, "asymmetry": 0.54, "isotope": "33S", "quadrupole_coupling_size_MHz": 0.633, "highest_NQR_line_MHz": 0.332}}}, "ground_state": {"method": "r²SCAN", "program": "our DFT code", "energy_above_hull_meV_per_atom": 19, "magnetic_order": "antiferromagnetic"}, "notes_on_the_results": {"notes": ["The gradients are those of the magnetic state, whose order, uneven filling of the orbitals or slight distortion can give a site a gradient or an asymmetry that the structure's symmetry forbids. Where it makes a site's atoms differ, the largest is given. Vzz runs from −2.86 to −2.50 at Na2. An NQR line leaves out the hyperfine field of that order, which would split it.", "Where the asymmetry is near 1, Vzz's sign and axis say little.", "The remaining notes are on the crystal's structure and ground state.", "In its magnetic order, a distortion shifts atoms by up to 0.03 Å, which is averaged out in the structure that is given.", "Without a U, the gap in r²SCAN of a compound with moments on an open d shell can be several times too narrow."]}, "run_times": {"this_property": ["Our DFT code, r²SCAN single point with electric field gradients (18 atoms, 112 k-points, spin-polarised): 19 s on 16 vCPUs (AMD EPYC)."]}}